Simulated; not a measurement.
{"formula": "Cu2CdGeSe4", "space_group": "I-42m", "property": "thermal expansion", "method": {"name": "the quasi-harmonic approximation to first order (Grüneisen's relation), by finite displacements in r²SCAN", "program": "The DFT code for the forces and stresses, with our own scripts for the phonons and their sums", "known_error": "In our test of r²SCAN on 31 insulators without moments, mostly simple and all bonded in three dimensions, the mean coefficient near 300 K was typically 9% from the measured one, and nine in ten were within 20%, while the seven whose axes were compared, all uniaxial, were typically 1 × 10⁻⁶/K off along an axis and 4 at worst, which a crystal that expands more may exceed."}, "notes": ["The phonons are frozen waves at 3 special wavevectors, in supercells of up to 32 atoms, with the crystal pulled and pushed by up to 0.8%.", "The modes and the stiffness are kept as at 0 K, so above 300 K a real crystal's coefficient usually rises further than these do.", "The full quasi-harmonic approximation, which lets the crystal soften as it swells, is no surer than the first order. Here the full approximation takes each frequency as a straight line in the strain. In our test on seven cubic crystals, a fifth to a third of its rise over the first-order value came from that simplification.", "The listed modes are at the volume of 0 K, and their Grüneisen parameters are for pressure from all sides. A single mode's is less sure than a group's, above all at a low frequency.", "Left out are defects, melting and other changes of phase, and any anharmonicity beyond the modes' shift with strain.", "A mean coefficient is over the directions, and at one temperature unless a range is named. The bulk moduli are Reuss's bound. Those at 0 and 300 K are the static lattice's at those temperatures' volumes, so they have only the softening that comes from swelling. The modes are grouped by frequency, and their Grüneisen parameters are weighted by heat capacity. Those, the thermal pressures and any compliances are at the volume of 0 K with zero-point motion, and the mean coefficient is the thermal pressure over three times the modulus there.", "Wavevectors q are in the reciprocal axes of the conventional cell.", "The remaining notes are on the crystal's structure and ground state.", "r²SCAN puts Cu's and Ag's filled d levels too high, so such a compound's gap is typically 0.6 to 1.1 eV too narrow, and can close."], "structure": {"cell": {"a": 5.773, "c": 11.081}, "sites": [["Cu", "4d", 0, 0.5, 0.25], ["Cd", "2a", 0, 0, 0], ["Ge", "2b", 0, 0, 0.5], ["Se", "8i", 0.2307, 0.2307, 0.3648]], "relaxed_in": "r²SCAN", "starting_structure": "a calculated one from the Materials Project"}, "values": {"mean_linear_expansion_at_300_K_1e-6_per_K": 9.6, "expansion_by_axis_at_300_K_1e-6_per_K": {"a": 9.9, "b": 9.9, "c": 8.9}, "thermal_pressure_by_axis_at_300_K_MPa_per_K": {"a": 1.9, "b": 1.9, "c": 1.7}, "compliances_at_0_K_per_TPa": {"S11 + S12": 14.3, "S13": -9.52, "S33": 25.5}, "mean_linear_expansion_by_temperature_1e-6_per_K": {"100 K": 5.5, "200 K": 8.8, "300 K": 9.6, "400 K": 9.9, "500 K": 10.1, "700 K": 10.2, "1000 K": 10.3, "1300 K": 10.3}, "mean_linear_expansion_from_300_to_1000_K_1e-6_per_K": 10.1, "fully_quasi_harmonic_expansion_at_300_K_1e-6_per_K": 10.1, "mean_gruneisen_parameter_at_300_K": 1.06, "mean_frequency_by_third_of_the_modes_cm-1": {"lowest": 59, "middle": 151, "highest": 215}, "gruneisen_parameter_by_third_of_the_modes": {"lowest": -0.4, "middle": 1.8, "highest": 1.8}, "part_of_mean_expansion_by_third_of_the_modes_1e-6_per_K": {"lowest": -1.3, "middle": 5.5, "highest": 5.3}, "thermal_pressure_at_300_K_MPa_per_K": 1.8, "zero_point_swelling_percent_of_volume": 0.44, "volume_at_300_K_Å3_per_atom": 23.31, "density_at_300_K_g_per_cm3": 5.59, "static_bulk_modulus_GPa": 64, "bulk_modulus_at_0_K_GPa": 63, "bulk_modulus_at_300_K_GPa": 61, "heat_capacity_at_constant_pressure_at_300_K_J_per_K_mol_atoms": 24.0, "specific_heat_at_300_K_J_per_g_K": 0.306, "calculated_wavevectors": [{"at": "q = (1/4, 0, 1/4)", "percent_of_zone": 25.0, "modes_as_cm-1_and_gruneisen_parameter": [[29, -0.6], [37, -0.2], [49, -1.9], [56, -1.0], [61, 0.7], [64, 0.2], [75, 0.3], [86, 0.1], [88, 0.2], [136, 1.8], [138, 2.1], [140, 1.9], [167, 1.7], [172, 1.83], [177, 2.28], [182, 1.84], [185, 2.23], [186, 2.18], [191, 2.2], [193, 1.69], [197, 2.24], [248, 1.45], [253, 1.41], [262, 1.42]]}, {"at": "q = (1/4, 0, 3/4)", "percent_of_zone": 25.0, "modes_as_cm-1_and_gruneisen_parameter": [[39, -0.8], [49, -1.0], [54, -0.3], [55, -0.6], [58, -0.9], [66, -0.2], [80, 0.0], [81, -0.1], [99, 1.3], [125, 1.7], [137, 1.9], [145, 2.1], [166, 1.8], [171, 2.04], [175, 1.91], [182, 2.45], [185, 2.12], [187, 2.12], [190, 2.43], [191, 2.08], [195, 1.68], [250, 1.43], [254, 1.35], [267, 1.39]]}, {"at": "q = (1/2, 1/4, 1/4)", "percent_of_zone": 50.0, "modes_as_cm-1_and_gruneisen_parameter": [[43, -1.4], [50, -0.9], [51, -0.8], [55, -0.3], [57, -0.3], [67, -0.2], [73, 0.2], [82, 0.3], [115, 1.4], [127, 1.5], [134, 1.8], [139, 2.0], [165, 1.9], [168, 1.9], [179, 1.97], [181, 2.61], [185, 1.93], [187, 2.06], [190, 2.21], [193, 2.25], [197, 1.78], [249, 1.43], [252, 1.39], [265, 1.41]]}]}, "measured": ["Measured: density 5.45 g/cm³ (α, stannite type).", "Measured: density 5.707 g/cm³ (stannite, 300 K, X-ray)."], "ground_state": {"method": "r²SCAN", "program": "dft", "energy_above_hull_meV_per_atom": 3, "magnetic_order": "none"}, "notes_on_the_results": {"notes": ["As a check, another set that samples the zone more coarsely (3 special wavevectors, in supercells of up to 32 atoms) gives a mean coefficient of 9.4 × 10⁻⁶/K and a mean Grüneisen parameter of 1.04, both at 300 K. Along an axis the two sets' coefficients differ by up to 1.0 × 10⁻⁶/K. Both sets were chosen by the learned potentials PET-OMAD and PET-MAD, which give 8.2 and 7.9 × 10⁻⁶/K for the mean coefficient at 300 K, on structures that the potentials relaxed and DFT didn't.", "In the coarser set of wavevectors, the Grüneisen parameters of the groups of modes differ by up to 0.06, and their mean frequencies by up to 1%.", "Modes with a negative Grüneisen parameter cancel 14% of what the rest adds to the mean coefficient. In the coarser set that share is 16%.", "In DFT the crystal has no imaginary mode at the wavevectors that were calculated for these numbers, near the volume that zero-point motion gives it. The electrons are smeared by 0.25 eV, which can hide an instability that comes from states near the Fermi level. The crystal is stable throughout the zone in the learned potentials PET-OMAD, PET-MAD and PET-OMat, on structures that the potentials relaxed and DFT didn't.", "A separate calculation of its harmonic spectrum, by frozen waves, found no imaginary mode at its own wavevectors.", "The remaining notes are on the crystal's structure and ground state.", "An estimate puts this formula's other structure higher. It rests on a stored DFT result in the DFT code's r²SCAN+rVV10, shifted by a fit to the scale of the DFT code's r²SCAN. Only the shift depends on a structure that a learned potential relaxed."]}, "run_times": {"this_property": ["The learned potential PET-OMAD, relaxation, and quasi-harmonic phonons in supercells (8-atom unit cell): 1.7 min on 4 vCPUs (Intel Xeon).", "The learned potential PET-MAD, relaxation, and quasi-harmonic phonons in supercells (8-atom unit cell): 2.7 min on 4 vCPUs (Intel Xeon).", "The learned potential PET-OMat, relaxation, and quasi-harmonic phonons in supercells (8-atom unit cell): 1.8 min on 4 vCPUs (Intel Xeon).", "r²SCAN single point, 14 runs (8 atoms, 432 k-points): 33 to 44 s each on 4 vCPUs (AMD EPYC), summing to 8.6 min.", "r²SCAN single point, 256 runs (32 atoms): from 26 s (32 k-points) to 75 s (50 k-points) on 16 vCPUs (AMD EPYC), summing to 3.5 h.", "Together these used 57 vCPU-hours."]}}